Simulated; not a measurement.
{"formula": "Ca3Ge2As4", "space_group": "P2_1/c", "property": "elastic stiffness", "method": {"name": "r²SCAN, from the stresses under strains of about 1% with the atoms relaxed, at 0 K", "program": "dft", "known_error": "In our tests of r²SCAN on semiconductors and insulators without moments, the bulk modulus was typically 6% from the measured one (167 crystals), and the shear modulus 4%, mostly too high (57)."}, "notes": ["The constants are the independent ones, in Voigt's notation, with x along a and y in the plane of a and b.", "The first three moduli are a polycrystal's, as Hill's means of Reuss's and Voigt's bounds, and they give the sound speeds and the Debye temperature. The hydrostatic bulk modulus is a single crystal's, in the limit of zero pressure. The minimum conductivity is Cahill's estimate of what vibrations alone would carry in the same solid fully disordered, at high temperature, and isn't the crystal's.", "An elastically stable crystal can still have unstable vibrations."], "structure": {"cell": {"a": 7.311, "b": 17.932, "c": 7.271, "beta": 111.66}, "sites": [["Ca", "4e", 0.2176, 0.1833, 0.0127], ["Ca", "4e", 0.2556, 0.0583, 0.5115], ["Ca", "4e", 0.2627, 0.5616, 0.5022], ["Ge", "4e", 0.2096, 0.6271, 0.0311], ["Ge", "4e", 0.3185, 0.7409, 0.9205], ["As", "4e", 0.0027, 0.5595, 0.7453], ["As", "4e", 0.03, 0.6862, 0.2238], ["As", "4e", 0.4857, 0.1954, 0.7684], ["As", "4e", 0.4946, 0.0659, 0.2526]], "relaxed_in": "r²SCAN", "starting_structure": "a measured one from the Crystallography Open Database"}, "values": {"bulk_modulus_GPa": 51.1, "shear_modulus_GPa": 36.1, "young_modulus_GPa": 87.8, "poisson_ratio": 0.21, "elastically_stable": true, "elastic_constants_GPa": {"C11": 91.5, "C12": 25.2, "C13": 32.5, "C22": 92.7, "C23": 32.2, "C33": 96.9, "C44": 43.6, "C55": 43.1, "C66": 35.0, "C15": -9.7, "C25": 7.9, "C35": -0.5, "C46": 6.0}, "density_g_per_cm3": 4.24, "hydrostatic_bulk_modulus_GPa": 51.0, "bulk_modulus_bounds_GPa": [51.0, 51.2], "shear_modulus_bounds_GPa": [35.2, 37.1], "universal_anisotropy_index": 0.27, "bulk_over_shear_modulus": 1.41, "young_moduli_along_x_y_z_GPa": [75.2, 77.2, 79.1], "linear_compressibilities_along_x_y_z_per_TPa": [7.07, 6.86, 5.67], "longitudinal_sound_speed_km_per_s": 4.84, "transverse_sound_speed_km_per_s": 2.92, "mean_sound_speed_km_per_s": 3.23, "debye_temperature_K": 331, "minimum_lattice_thermal_conductivity_W_per_m_K": 0.7}, "ground_state": {"method": "r²SCAN", "program": "dft", "energy_above_hull_meV_per_atom": 0, "magnetic_order": "none"}, "notes_on_the_results": {"notes": ["The remaining notes are on the crystal's structure and ground state.", "At its size, the gap in r²SCAN is typically 20 to 40% too narrow, by our tests, and can be under half the real one."]}, "run_times": {"this_property": ["r²SCAN relaxation in a fixed cell for the elastic constants, 9 runs (36 atoms, 64 k-points): from 55 s (1 step) to 2.0 min (5 steps) on 16 vCPUs (AMD EPYC), summing to 15 min."]}}